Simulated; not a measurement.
{"material": "amorphous SiO₂/largely crystalline HfO₂ with an oxide layer of 75% Ce and 25% Ac", "family": "dipole layers between amorphous silica and largely crystalline hafnia", "design": {"dopant": "Ac", "codopant": "Ce", "share": 75}, "added_cations_1e14_per_cm2": {"Ac": 1.81, "Ce": 5.44}, "method": "Learned potentials made this structure. NEP89 quenched the two films, and PET-MAD relaxed them, and then, with every mass set to 25 u, melted the middle of the stack at 5000 K, held it at 3200 K for 4.5 ps, cooled it to 1400 K in 9 ps and then to 100 K, and relaxed it. r²SCAN at 500 eV (PAW, Γ point, dipole correction) then relaxed it for up to 12 steps, towards 0.12 eV/Å. Atoms tagged 0 stayed where the potentials put them, and those tagged 2 moved as one body. The undoped stacks' and crystalline oxides' values were calculated beforehand in the DFT code, with the same PAW files. A threshold shift is the vacuum step of a blank, which is the same stack with a layer of HfO₂, less this stack's.", "check_against_measurements": "This method missed its check: for six elements, differences between mean shifts were 0.32 V off, where 0.25 was allowed and predicting no change gives 0.44. That supports a large change's direction, and not its size. The other quantities are unchecked. No measured shift was compared for Ac. No measured shift was compared for Ce.", "limits": "There is no silicon channel, gate metal or fixed charge, and the layer was put at the interface by hand. The potentials have no explicit long-range electrostatics. PET-MAD's energies favour large dipoles more than r²SCAN's do, so it probably exaggerates differences between layers. The slab's free faces can set its gap. The melt's height is fixed by an assumed volume for each oxide, which the added thickness mostly repeats.", "note": "This is one small glass. Its step scatters from glass to glass by 0.6 to 1.2 V, depending on the layer, so only the mean of many is a prediction. A state's shares are as the DFT code divides it among the atoms, and another division would give other shares.", "zero_of_the_shifts": "The blank only adds HfO₂ to HfO₂, which should shift nothing, yet its vacuum step lies 0.26 ± 0.05 V from that of the stack with no layer, for an unknown cause. So the zero of these shifts is unsure by about that much, and those from the blank were mostly more negative than the measured ones.", "threshold_shift_of_all_cells_V": {"mean": -0.595, "standard_error": 0.069, "cells": 121, "mean_from_the_stack_with_no_layer": -0.328}, "r2SCAN": {"vacuum_step_hafnia_less_silica_eV": -1.496, "slab_gap_eV": 1.06, "highest_filled_state_shares": {"O": 0.93, "Si": 0.03, "Hf": 0.0, "Ce": 0.01, "Ac": 0.02}, "lowest_empty_state_shares": {"O": 0.04, "Si": 0.0, "Hf": 0.0, "Ce": 0.96, "Ac": 0.0}, "threshold_shift_V": 0.528, "largest_force_left_eV_per_angstrom": 0.339, "dopants": {"Ac": {"effective_coordination_number": 6.41, "oxygen_bond_angstrom": 2.59, "share_of_its_oxygens_on_Si": 0.33, "share_of_its_oxygens_on_Hf": 0.58}, "Ce": {"effective_coordination_number": 5.33, "oxygen_bond_angstrom": 2.246, "share_of_its_oxygens_on_Si": 0.38, "share_of_its_oxygens_on_Hf": 0.62}}, "Si_O_Si_bridges": 41, "oxygens_on_one_Si": 14, "O_O_bonds": 0}, "structure_from_the_learned_potentials": {"cell_angstrom": [10.5, 10.5, 30.0], "elements": "O O O Si O O Si O O Si Si Si O O Si Si O Si O Si O Si Si Si O O Si O Si O O O Si Si O O Si O O Si O O Si O O O O O O O O O O Si O Si Si O O Si O O O O O O O O Si O O O O Hf Hf O O O O O O O O Hf Hf O O Hf O O O Hf O O O O Hf Hf O O O O Hf O Hf O O O Hf O Hf Hf O O O O O Hf Hf Hf O O O Hf Hf O O Hf O Hf O O O Hf O Hf O O O O Hf O Hf O O Ce O Ce O Ce Ce O Ac O O O O O Ac O O O O O Ce O Ce", "tags": "01101111001111000100001000001101110101111011110100001100111001111000101021211221222121121211111111222211122221221211122112212211122222112112221111111111111111111111111", "positions_angstrom": [[9.99, 1.163, 5.595], [5.974, 1.748, 10.83], [3.78, 0.674, 11.446], [6.334, 0.602, 7.385], [10.336, 8.501, 9.566], [3.021, 5.583, 12.797], [7.23, 4.648, 12.4], [1.621, 10.133, 10.939], [8.33, 4.993, 8.087], [7.31, 4.896, 9.351], [9.75, 1.994, 9.376], [5.676, 7.589, 9.993], [7.902, 0.144, 11.26], [7.703, 4.432, 10.848], [10.016, 8.405, 7.975], [2.273, 7.023, 7.205], [2.165, 5.665, 6.307], [6.999, 9.568, 12.103], [5.89, 4.426, 8.671], [10.462, 2.546, 6.384], [2.137, 4.033, 8.376], [7.879, 7.685, 6.161], [4.233, 5.608, 11.713], [8.198, 4.75, 6.47], [9.816, 9.944, 7.475], [5.176, 10.099, 6.833], [4.969, 8.501, 7.055], [7.59, 0.715, 6.366], [5.099, 1.248, 12.144], [6.344, 8.741, 10.888], [8.616, 7.689, 7.599], [5.902, 0.02, 12.86], [0.777, 3.634, 11.379], [0.071, 9.688, 10.68], [2.608, 6.528, 8.73], [5.634, 5.142, 12.449], [9.007, 10.452, 6.15], [0.194, 3.944, 12.856], [3.787, 4.717, 10.427], [7.212, 1.006, 10.068], [1.973, 0.669, 13.458], [3.49, 7.952, 6.61], [7.643, 5.494, 17.59], [10.042, 9.253, 12.112], [1.824, 2.386, 11.532], [4.689, 2.225, 13.367], [8.546, 9.016, 5.398], [10.127, 3.156, 10.392], [6.987, 0.029, 8.75], [0.841, 7.789, 7.254], [8.214, 6.169, 5.628], [1.482, 3.083, 6.023], [8.006, 5.711, 13.387], [2.222, 6.031, 14.182], [6.249, 7.796, 6.317], [5.566, 3.624, 7.272], [2.47, 5.11, 9.541], [4.523, 7.052, 11.04], [10.055, 0.552, 9.961], [2.477, 4.132, 6.791], [10.492, 2.224, 7.967], [4.361, 3.738, 15.456], [2.537, 9.281, 20.997], [8.124, 2.151, 9.344], [7.591, 8.658, 13.282], [5.664, 2.043, 7.585], [4.088, 3.887, 6.644], [4.992, 8.235, 8.644], [2.236, 0.809, 11.851], [6.736, 4.058, 6.224], [1.306, 5.0, 10.662], [9.41, 3.754, 6.041], [3.659, 0.453, 22.588], [1.422, 9.448, 18.733], [2.246, 5.71, 23.073], [8.071, 7.775, 15.665], [10.487, 9.708, 20.54], [8.867, 2.211, 24.553], [8.869, 9.207, 24.554], [7.549, 5.662, 21.041], [1.131, 0.46, 22.788], [6.382, 3.961, 22.788], [0.809, 9.211, 24.6], [3.242, 7.432, 20.43], [10.163, 0.459, 24.18], [10.274, 2.494, 20.387], [6.211, 1.639, 16.696], [2.247, 9.21, 23.074], [7.745, 2.257, 20.906], [8.868, 5.711, 24.555], [5.673, 0.142, 19.054], [8.832, 4.077, 20.45], [0.379, 2.328, 15.322], [2.572, 2.503, 17.029], [1.247, 7.512, 19.551], [6.632, 5.289, 16.32], [6.395, 7.205, 20.357], [9.276, 0.816, 20.344], [8.91, 7.454, 22.596], [3.617, 9.208, 24.546], [8.911, 0.455, 22.597], [0.808, 2.211, 24.601], [3.571, 4.252, 17.191], [4.848, 2.122, 20.563], [9.618, 1.735, 16.818], [6.383, 0.462, 22.788], [3.657, 3.957, 22.59], [1.129, 3.96, 22.785], [4.91, 7.46, 24.175], [9.974, 5.698, 20.067], [7.499, 9.211, 23.081], [2.245, 2.211, 23.073], [0.049, 3.453, 17.979], [6.056, 2.21, 24.601], [5.041, 8.669, 20.652], [2.328, 4.192, 18.96], [3.422, 8.489, 18.631], [4.91, 0.459, 24.174], [10.163, 3.959, 24.179], [1.507, 2.287, 19.034], [2.363, 2.497, 20.904], [1.132, 7.459, 22.787], [6.384, 7.461, 22.79], [3.738, 4.04, 20.492], [4.91, 3.96, 24.174], [6.057, 5.71, 24.602], [2.437, 5.639, 21.052], [3.394, 7.95, 16.672], [7.102, 6.816, 18.484], [7.497, 2.211, 23.08], [3.615, 2.208, 24.544], [3.617, 5.711, 24.545], [0.81, 5.709, 24.6], [10.162, 7.459, 24.179], [2.708, 0.55, 19.095], [9.723, 7.863, 20.381], [3.659, 7.456, 22.588], [8.307, 1.044, 18.579], [7.83, 8.777, 20.712], [8.908, 3.958, 22.597], [7.498, 5.711, 23.082], [6.057, 9.212, 24.601], [4.164, 0.101, 20.438], [1.671, 8.999, 16.751], [4.847, 3.892, 18.636], [9.786, 4.466, 14.655], [9.188, 5.685, 17.017], [2.439, 2.415, 14.735], [2.806, 6.136, 17.333], [6.304, 2.835, 15.049], [6.271, 2.152, 18.899], [4.794, 6.001, 20.296], [7.45, 9.329, 17.517], [3.296, 7.055, 14.836], [9.552, 8.318, 18.492], [1.88, 4.654, 15.069], [7.45, 3.269, 13.213], [6.807, 6.472, 9.68], [10.007, 8.858, 14.361], [0.287, 0.728, 18.342], [9.066, 0.023, 16.004], [8.479, 3.137, 15.85], [0.711, 6.652, 14.125], [5.366, 8.322, 16.223], [6.482, 7.133, 14.706], [7.737, 4.225, 18.694], [0.586, 5.631, 18.188]]}, "structure_after_r2SCAN": {"cell_angstrom": [10.5, 10.5, 30.0], "elements": "O O O Si O O Si O O Si Si Si O O Si Si O Si O Si O Si Si Si O O Si O Si O O O Si Si O O Si O O Si O O Si O O O O O O O O O O Si O Si Si O O Si O O O O O O O O Si O O O O Hf Hf O O O O O O O O Hf Hf O O Hf O O O Hf O O O O Hf Hf O O O O Hf O Hf O O O Hf O Hf Hf O O O O O Hf Hf Hf O O O Hf Hf O O Hf O Hf O O O Hf O Hf O O O O Hf O Hf O O Ce O Ce O Ce Ce O Ac O O O O O Ac O O O O O Ce O Ce", "tags": "01101111001111000100001000001101110101111011110100001100111001111000101021211221222121121211111111222211122221221211122112212211122222112112221111111111111111111111111", "positions_angstrom": [[9.99, 1.163, 5.595], [6.036, 1.648, 10.765], [3.984, 0.282, 11.428], [6.334, 0.602, 7.385], [10.309, 8.447, 9.569], [3.342, 5.406, 12.851], [7.41, 4.401, 12.236], [1.799, 9.911, 10.791], [8.33, 4.993, 8.087], [7.31, 4.896, 9.351], [9.876, 1.951, 9.423], [5.694, 7.612, 9.982], [8.064, 0.083, 11.171], [7.897, 4.341, 10.708], [10.016, 8.405, 7.975], [2.273, 7.023, 7.205], [2.165, 5.665, 6.307], [7.146, 9.5, 11.966], [5.89, 4.426, 8.671], [10.462, 2.546, 6.384], [2.137, 4.033, 8.376], [7.879, 7.685, 6.161], [4.443, 5.542, 11.655], [8.198, 4.75, 6.47], [9.816, 9.944, 7.475], [5.176, 10.099, 6.833], [4.969, 8.501, 7.055], [7.59, 0.715, 6.366], [5.225, 1.05, 12.054], [6.306, 8.867, 10.76], [8.616, 7.689, 7.599], [6.174, -0.01, 12.863], [1.109, 3.42, 11.349], [0.186, 9.617, 10.652], [2.608, 6.528, 8.73], [5.883, 5.044, 12.287], [9.007, 10.452, 6.15], [0.938, 3.599, 12.954], [3.916, 4.734, 10.351], [7.322, 0.967, 10.032], [2.071, 0.605, 13.282], [3.49, 7.952, 6.61], [8.263, 5.53, 17.254], [10.233, 9.272, 12.132], [2.178, 2.172, 11.194], [4.722, 2.054, 13.209], [8.546, 9.016, 5.398], [10.286, 3.014, 10.555], [6.987, 0.029, 8.75], [0.841, 7.789, 7.254], [8.214, 6.169, 5.628], [1.482, 3.083, 6.023], [8.351, 5.307, 13.214], [2.43, 6.018, 14.073], [6.249, 7.796, 6.317], [5.566, 3.624, 7.272], [2.546, 5.1, 9.524], [4.621, 7.051, 11.107], [10.256, 0.506, 9.94], [2.477, 4.132, 6.791], [10.492, 2.224, 7.967], [4.988, 3.816, 15.055], [3.25, 9.324, 20.533], [8.258, 2.101, 9.364], [7.711, 8.367, 12.899], [5.664, 2.043, 7.585], [4.088, 3.887, 6.644], [4.992, 8.235, 8.644], [2.432, 0.598, 11.674], [6.736, 4.058, 6.224], [1.467, 4.877, 10.709], [9.41, 3.754, 6.041], [4.42, 0.513, 22.116], [2.104, 9.585, 18.417], [3.008, 5.769, 22.601], [8.717, 7.804, 15.292], [11.211, 9.691, 20.099], [9.628, 2.271, 24.08], [9.63, 9.267, 24.082], [8.381, 5.774, 20.562], [1.892, 0.52, 22.316], [7.144, 4.021, 22.316], [1.57, 9.27, 24.128], [4.006, 7.495, 19.938], [10.924, 0.519, 23.708], [11.015, 2.338, 20.198], [6.722, 1.286, 16.354], [3.008, 9.269, 22.601], [8.458, 2.33, 20.437], [9.629, 5.771, 24.083], [6.347, 0.214, 18.702], [9.698, 4.021, 19.897], [0.786, 2.585, 15.297], [3.089, 2.545, 16.564], [1.988, 7.567, 19.101], [7.266, 5.324, 15.995], [7.132, 7.243, 19.971], [9.921, 0.742, 19.967], [9.672, 7.514, 22.123], [4.378, 9.267, 24.074], [9.672, 0.515, 22.125], [1.57, 2.27, 24.129], [4.118, 4.323, 16.717], [5.549, 2.206, 20.163], [10.044, 1.698, 16.596], [7.144, 0.522, 22.315], [4.419, 4.017, 22.118], [1.891, 4.019, 22.313], [5.672, 7.519, 23.702], [10.788, 5.746, 19.744], [8.26, 9.27, 22.608], [3.006, 2.27, 22.6], [0.382, 3.589, 18.082], [6.818, 2.27, 24.129], [5.756, 8.706, 20.173], [2.891, 4.278, 18.481], [4.094, 8.723, 18.192], [5.671, 0.518, 23.701], [10.924, 4.019, 23.707], [2.082, 2.386, 18.713], [3.076, 2.615, 20.455], [1.893, 7.519, 22.315], [7.145, 7.521, 22.317], [4.422, 4.132, 20.008], [5.672, 4.019, 23.702], [6.818, 5.769, 24.13], [3.176, 5.714, 20.565], [3.951, 8.083, 16.289], [7.741, 6.88, 18.068], [8.258, 2.271, 22.607], [4.377, 2.268, 24.071], [4.379, 5.771, 24.072], [1.572, 5.768, 24.127], [10.924, 7.519, 23.707], [3.343, 0.699, 18.722], [10.416, 7.847, 20.018], [4.421, 7.515, 22.116], [8.885, 1.011, 18.222], [8.569, 8.906, 20.291], [9.669, 4.018, 22.125], [8.259, 5.77, 22.609], [6.818, 9.272, 24.129], [4.84, 0.161, 19.996], [2.19, 9.139, 16.436], [5.415, 3.884, 18.146], [10.101, 4.471, 14.558], [9.81, 5.614, 16.628], [2.722, 2.514, 14.374], [3.656, 6.303, 17.058], [6.65, 2.442, 14.741], [6.925, 2.238, 18.551], [5.546, 6.037, 19.843], [7.924, 9.35, 17.121], [3.132, 7.39, 14.517], [10.209, 8.092, 18.105], [2.349, 4.846, 15.244], [7.521, 2.925, 12.849], [6.813, 6.458, 9.736], [10.895, 8.911, 14.318], [0.883, 0.809, 18.003], [9.638, 0.056, 15.686], [8.799, 3.023, 15.595], [0.84, 6.32, 13.866], [5.872, 8.303, 15.739], [7.107, 6.983, 14.421], [8.307, 4.283, 18.343], [1.266, 5.83, 17.844]]}, "run_times": ["melt and quench of 2 cells with the learned potential PET-MAD, 64 runs (167 atoms): 2,176 to 5,663 s each on 4 vCPUs (AMD EPYC, Intel Xeon).", "r²SCAN relaxation, 126 runs (167 atoms): 623 to 8,731 s each on 16 vCPUs (AMD EPYC, Intel Xeon).", "HSE06 single point, 4 runs (167 atoms): 1,169 to 1,828 s each on 16 vCPUs (AMD EPYC, Intel Xeon).", "r²SCAN relaxation, with no result as it passed its time limit: 21,604 s on 16 vCPUs (Intel Xeon)."]}